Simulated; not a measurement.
{"formula": "CsNaRe2O8", "space_group": "P-3m1", "property": "band gap", "method": {"name": "HSE06, without phonons or spin–orbit coupling, but for the values that name the coupling", "program": "dft"}, "notes": ["HSE06's band edges were sought on its k-mesh, at points where the ground state's bands lie at or near their edges, and where its own levels pointed to a narrower gap. So a place that symmetry doesn't fix is usually taken from those bands, and is only rough.", "The change that spin–orbit coupling makes to the gap is from HSE06 made self-consistent with it.", "Coordinates of k are in the reciprocal axes of the conventional cell."], "values": {"band_gap_eV": 6.03, "gap_type": "indirect, but nearly direct", "valence_top_at": "Γ", "conduction_bottom_at": "near k = (0.03, 0.38, 0.3)", "least_direct_gap_eV": 6.05, "least_direct_gap_at": "Γ", "band_gap_with_spin_orbit_eV": 6.01, "least_direct_gap_with_spin_orbit_eV": 6.03}, "structure": {"cell": {"a": 6.044, "c": 8.046}, "sites": [["Cs", "1a", 0, 0, 0], ["Na", "1b", 0, 0, 0.5], ["Re", "2d", "1/3", "2/3", 0.2511], ["O", "2d", "1/3", "2/3", 0.0362], ["O", "6i", 0.1769, 0.8231, 0.3198]], "relaxed_in": "r²SCAN", "starting_structure": "a calculated one from the Alexandria database"}, "ground_state": {"method": "r²SCAN", "program": "dft", "energy_above_hull_meV_per_atom": 14, "band_gap_eV": 4.94, "band_gap_with_spin_orbit_eV": 4.92, "magnetic_order": "none"}, "notes_on_the_results": {"on_the_method": {"known_error": "In our tests on 35 oxides of early transition metals to which it gave over 4 eV, HSE06's gap was always wider than the measured one, mostly an edge of absorption, by 1.0 eV on average."}}, "run_times": {"this_property": ["HSE06 single point with band energies, 2 runs (12 atoms, 18 k-points): 7 s (bands at 1 k-point) and 18 s (bands at 3 k-points) on 16 vCPUs.", "HSE06+SOC single point with band energies (12 atoms, 18 k-points, bands at 1 k-point): 70 s on 16 vCPUs (Intel Xeon).", "Together these used 25 vCPU-minutes."]}}